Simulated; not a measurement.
{"formula": "In3AlAs4", "space_group": "P-43m", "property": "point defect", "of": {"defect": "Al on In's site"}, "method": {"name": "r²SCAN+rVV10 supercell at one k-point, searched from several starting structures in PBEsol, corrected for its size, and set against HSE06's band edges, with the energies of the states that are stable or nearly so from a larger supercell of 96 atoms", "program": "VASP 6.6.1, with our DFT code for the band edges and the permittivity, and pydefect 0.10.1 for the correction", "known_error": "This sort of defect wasn't checked systematically, but donors' levels deeper than 0.1 eV were 0.4 eV from measured ones on average, and anion vacancies' 0.6 eV; formation energies were 0.5 eV off for Schottky and Frenkel pairs, nearly all in halides, and a like calculation of neutral oxygen vacancies was 0.8 eV off; those tests had no larger supercell."}, "notes": ["Charges from +2 to −2 were calculated, in a supercell of 48 atoms whose images lie 10.3 Å apart. There, at one mean-value k-point, away from Γ, VASP relaxed 15 defect structures with PBEsol, and then, with r²SCAN+rVV10, the best at each charge that the defect held. A relaxation stops, often at its first step in the second functional, once it is predicted to gain under 4 meV more in the first or 8 meV in the second, and that gain is counted. One that runs out of steps may have up to 50 meV left. The size correction (after Kumagai and Oba) uses a static permittivity of 13.6.", "An electron that might trap itself beside it wasn't sought. Only the nearest neighbours are listed, so longer bonds may be left out."], "caution": "Some of these results are doubtful; see the notes after them.", "structure": {"cell": {"a": 5.972}, "sites": [["In", "3c", 0, 0.5, 0.5], ["Al", "1a", 0, 0, 0], ["As", "4e", 0.2391, 0.2391, 0.2391]], "relaxed_in": "r²SCAN+rVV10", "starting_structure": "an ordered model of a disordered alloy, made by putting other elements into a structure from the Materials Project or the Crystallography Open Database and relaxing it with the learned potential PET-OMat"}, "values": {"host_band_gap_eV": 1.03, "stable_charges": [0], "transition_levels": [], "formation_energy_with_fermi_level_at_valence_band_top_eV": {"0": 0.06}, "formation_energy_with_fermi_level_in_mid_gap_eV": 0.06, "growth_for_these_energies": {"favours_the_defect": "most", "chemical_potentials_from_elements_at_0_K_eV": {"Al": -0.5, "In": 0.0}, "in_equilibrium_with": ["the phases into which the crystal would decompose, in its place", "solid InAlAs₂ from Alexandria"]}}, "ground_state": {"method": "r²SCAN+rVV10", "program": "our DFT code", "energy_above_hull_meV_per_atom": 8, "magnetic_order": "none"}, "notes_on_the_results": {"notes": ["Aligned by the mean electrostatic potential, HSE06's valence-band top lies 0.16 eV below r²SCAN+rVV10's, and its conduction-band bottom 0.13 eV above r²SCAN+rVV10's, whose gap is 0.74 eV with the supercell's settings. Unless it is said below, a deep level stays put while those edges move, so its depth changes by that edge's shift.", "With r²SCAN+rVV10, VASP also relaxed the states that are stable or nearly so in a larger supercell, of 96 atoms whose images lie 14.6 Å apart, and corrected them likewise. That changed their energies by +0.01 eV at 0. The results include those changes, while the structures and any other state's energy are the first cell's. Counting from the valence-band top, the first cell alone gave no level in the gap.", "The defect is neutral at every Fermi level, with no level in the gap.", "At a charge of 0, it has 4 As at 2.47 Å, where In had 4 As at 2.63 Å.", "These energies put the crystal 8 meV per atom above its competing phases of other formulas, which is within the functional's error, so it is taken as level with them, which narrows the chemical potentials' range or fixes them.", "With the Fermi level at the valence-band top, the formation energy is 1.92 eV at a charge of +2. By these runs that charge is never stable, and in a larger cell the defect may not keep it.", "The remaining notes are on the crystal's structure and ground state.", "At its size, the gap in r²SCAN+rVV10 is typically 20 to 40% too narrow, by our tests, and can be under half the real one."]}, "run_times": {"this_property": ["Our DFT code, r²SCAN single point, 2 runs (8 atoms): 5 s (54 k-points) and 7 s (256 k-points) on 4 vCPUs (AMD EPYC).", "Our DFT code, r²SCAN single point with band energies, 3 runs (8 atoms): from 3 s (5×5×5 k-mesh, bands at 4 k-points) to 12 s (108 k-points, bands at 51 k-points) on 4 vCPUs (AMD EPYC), summing to 20 s.", "Our DFT code, HSE06 single point (8 atoms, 5×5×5 k-mesh): 27 s on 16 vCPUs (AMD EPYC).", "Our DFT code, r²SCAN DFPT Γ-point phonons, permittivity and Born charges with their ground state (8 atoms, 256 k-points, 256-point k-mesh for the density and further k-points of its own for the field's response): 51 s on 16 vCPUs (AMD EPYC).", "pydefect, finite-size charge corrections, 15 runs: 2 s each on 4 vCPUs (AMD EPYC), summing to 30 s.", "Its runs, timed or not, include those on the perfect crystal, and any on an element, but not those behind its hull of competing phases."]}}